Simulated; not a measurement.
{"formula": "Y2Zn3", "space_group": "Fdd2", "property": "orbital make-up of the electronic states", "method": {"name": "r²SCAN, with Löwdin's projections of the states", "program": "our DFT code", "known_error": "In our tests on 61 crystals, our DFT code and VASP agreed within 0.05 eV on a centre and 1 point on a share nine times in ten, but another choice of orbitals often changes a share by 10 to 60% of itself, and typically moves a centre by 0.1 eV, or by 0.3 for an early metal's d and 0.7 for a metal's p."}, "notes": ["Our DFT code projects the states on free atoms' orbitals, made orthogonal by Löwdin's method, and our own script averages over energy, so counts and shares are approximate.", "A shell's centre is the mean energy of the middle 80% of its filled states, over all its element's atoms, and its marks are the means around their 10% and 90% points. Its count includes its share of the bonds, so a formally empty shell has one too.", "In our tests against measurement (in arXiv:1505.05245 and arXiv:2007.11150), r²SCAN put the d states of Zn and Cd 1.6 to 3.2 eV too high.", "Energies are from the Fermi level, and states are counted down to −17 eV. A shell may have gaps between its marks, so its centre is a mean and needn't be a level. Weight in a distant band can pull a mark far out, and the centre too.", "Densities of states are of both spins, and are converged to about 5%, except beside narrow peaks and in dips. Those at the Fermi level are averaged over about 0.1 eV, so beside a steep edge they take in its tail.", "The rest of the states lies in shells that aren't named, such as most elements' outer s, or in no orbital, as between the atoms. Most metals' empty p shells aren't projected on, so their neighbours' counts and shares take in part of that weight.", "The d shell of Y is wide enough to take in part of the neighbours' states, so its weight in the filled states and at the Fermi level can be too high."], "caution": "The crystal's structure or ground state is in some doubt; see the notes after the results.", "values": {"filled_shells": {"Y 4d": {"electrons_per_atom": 2.5, "centre_eV": -1.52, "lower_mark_eV": -5.2, "upper_mark_eV": -0.2}, "Zn 3d": {"electrons_per_atom": 9.9, "centre_eV": -7.2, "lower_mark_eV": -7.6, "upper_mark_eV": -6.8}}, "states_at_the_fermi_level_per_eV_per_atom": 0.87, "mean_states_per_eV_per_atom_in_ranges_from_the_fermi_level": {"−1.5 to 0 eV": 0.66, "−0.3 to 0 eV": 0.96, "0 to 0.3 eV": 0.75, "0 to 1.5 eV": 0.69}, "shares_at_the_fermi_level_percent": {"Y 4d": 67, "Zn 3d": 1, "the rest": 32}, "states_at_the_fermi_level_per_eV_per_atom_of_its_element": {"Y 4d": 1.46, "Zn 3d": 0.014}}, "structure": {"cell": {"a": 9.732, "b": 15.014, "c": 5.775}, "sites": [["Y", "16b", 0.0805, 0.199, 0], ["Zn", "8a", 0, 0, 0.2101], ["Zn", "16b", 0.0777, 0.1233, 0.5038]], "relaxed_in": "r²SCAN", "starting_structure": "a calculated one from the Alexandria database"}, "ground_state": {"method": "r²SCAN", "program": "our DFT code", "energy_above_hull_meV_per_atom": 71, "magnetic_order": "ferromagnetic", "kind_of_order_is_decided_in_this_method": false}, "notes_on_the_results": {"notes": ["Within 1.5 eV of the Fermi level the density of states, per eV and atom and averaged over about 0.1 eV, is highest (0.97) at −0.25 eV. It stays above half of that from −0.93 to +1.38 eV. Within 1.5 eV of the Fermi level it is lowest (0.37) at −1.10 eV.", "The remaining notes are on the crystal's structure and ground state.", "Another structure of this formula, one from Alexandria in space group Cmcm, lies 45 meV per atom below the crystal.", "The magnetic order is undecided, since the lowest states are too close to rank with confidence. DFT often gives a metal weak moments that the real one lacks, so this one's may not be real."]}, "run_times": {"this_property": ["Our DFT code, r²SCAN single point with density of states (10 atoms, 8×8×8 k-mesh, 14×14×14 k-mesh for the density of states, spin-polarised): 5.2 min on 16 vCPUs (Intel Xeon)."]}}